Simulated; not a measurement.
{"formula": "CaGeO3", "space_group": "Pnma", "property": "spin–orbit splittings at the band edges", "method": {"name": "r²SCAN with spin–orbit coupling", "program": "dft", "known_error": "In our tests on 11 semiconductors with no atom heavier than tellurium, r²SCAN's split-off energies were typically 5% under the measured ones (in Carrier and Wei, arXiv:cond-mat/0403409), while its gaps are usually too narrow, and its spin splittings have had only one test against measurement (Sakano et al., arXiv:1205.3005)."}, "notes": ["The bands, and so the gap, were made self-consistent with spin–orbit coupling, with no atom moved.", "The crystal has an inversion, which with time reversal keeps every level twofold, so no band's spins are split.", "Coordinates of k are in the reciprocal axes of the conventional cell.", "The remaining notes are on the crystal's structure and ground state.", "A real form can lie above another if it is made at high pressure or temperature. DFT can also misrank two forms, as r²SCAN puts rutile above anatase, and hcp Co above bcc.", "The gap in r²SCAN is typically 20 to 30% too narrow, by our tests."], "values": {"r²SCAN_gap_without_the_coupling_eV": 2.88, "r²SCAN_gap_with_the_coupling_eV": 2.88, "valence_top_at": "zone-boundary point k = (0.5, 0, 0.5)", "conduction_bottom_at": "Γ", "valence_spin_splitting_meV": 0, "valence_spin_splitting_coefficient_α_eV_Å": 0, "conduction_spin_splitting_meV": 0, "conduction_spin_splitting_coefficient_α_eV_Å": 0}, "structure": {"cell": {"a": 5.286, "b": 7.449, "c": 5.261}, "sites": [["Ca", "4c", 0.035, 0.25, 0.493], ["Ge", "4a", 0, 0, 0], ["O", "4c", 0.4882, 0.25, 0.5676], ["O", "8d", 0.2145, 0.5351, 0.7137]], "relaxed_in": "r²SCAN", "starting_structure": "a calculated one from the Materials Project"}, "ground_state": {"method": "r²SCAN", "program": "dft", "energy_above_hull_meV_per_atom": 65, "magnetic_order": "none"}, "notes_on_the_results": {"notes": ["Without the coupling, neither edge is a threefold level that lies clear of the other bands, so no split-off energy is given.", "The remaining notes are on the crystal's structure and ground state.", "The crystal lies 65 meV per atom above another structure of this formula, one from the Materials Project in space group I4_1/a."]}, "run_times": {"this_property": ["r²SCAN+SOC single point with band energies (20 atoms, 54 k-points, with a search for the band edges): 2.8 min on 16 vCPUs (AMD EPYC)."]}}